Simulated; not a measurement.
{"formula": "Ag2Zn3Ga2", "space_group": "C2/m", "property": "optical response and colour of a metal", "method": {"name": "r²SCAN", "program": "dft", "known_error": "In our tests on 21 metals, its reflectance near 633 nm missed the measured one by 4 percentage points in the median, but by 19 to 28 in copper, TiN and AuAl₂, and in an earlier test by 38 in VN."}, "notes": ["The spectrum is that of independent particles, without local fields or spin–orbit coupling. The free electrons' damping isn't calculated, but taken as 0.1 eV. The transitions between bands are smeared by 0.1 eV, and their lifetimes, which would smooth peaks and dips, are left out.", "A reflectance is a flat surface's at normal incidence, and the colour is that of its mirror reflection in daylight. They and ε are means over polarisations. The film is free-standing and has that mean ε, and the sunlight is AM1.5G. The sphere is far smaller than the wavelength, and a value for a range is a mean over photon energy.", "r²SCAN puts the filled d bands of Ag too high, so any transitions from them begin too low, in a true metal by some tenths of an eV.", "The lowest plasmon is taken as the first energy at which ε₁ rises through zero with an ε₂ under 2, or under 5 if that zero is sharp. The strongest peak of energy loss can lie far higher. Over 8 eV ε₁ often grazes zero, so the plasmon can be many eV wide, and another zero could have counted. Its energy hasn't been tested against measurement."], "structure": {"cell": {"a": 8.593, "b": 3.864, "c": 6.792, "beta": 92.69}, "sites": [["Ag", "4i", 0.4273, 0, 0.2757], ["Zn", "2a", 0, 0, 0], ["Zn", "4i", 0.2873, 0, 0.8733], ["Ga", "4i", 0.1405, 0, 0.4128]], "relaxed_in": "r²SCAN", "starting_structure": "a calculated one from the Alexandria database"}, "values": {"unscreened_plasma_energy_of_free_electrons_eV": 8.07, "least_unscreened_plasma_energy_over_polarisations_eV": 6.07, "polarisation_of_plasmon_and_onset": "in the direction in which the crystal conducts best", "lowest_plasmon_eV": 11.77, "interband_onset_eV": null, "reflectance_percent": {"450 nm": 77, "550 nm": 80, "633 nm": 80, "650 nm": 80}, "permittivity_at_633_nm": {"ε1": -25, "ε2": 22}, "interband_ε2": {"0.5 eV": 106, "0.75 eV": 74, "1 eV": 51, "1.25 eV": 34, "1.5 eV": 27, "2 eV": 21, "3 eV": 10, "5 eV": 2.5}, "plasmonic_quality_−ε1/ε2_at_633_nm": 1.1, "colour_CIELAB": {"L*": 92, "a*": 0, "b*": 2, "C*": 2}, "sunlight_absorbed_by_an_opaque_piece_percent": 18, "daylight_through_a_10_nm_film_percent": 17, "width_of_hyperbolic_range_eV": 0.0, "absorption_of_a_small_sphere_in_water_um2_per_um3": {"400 to 700 nm": 8.2, "700 to 1350 nm": 1.9}, "mean_interband_ε2_from_800_to_2500_nm": 54}, "ground_state": {"method": "r²SCAN", "program": "dft", "energy_above_hull_meV_per_atom": 88, "magnetic_order": "none"}, "notes_on_the_results": {"notes": ["The free electrons' plasma energy is 8.07 eV (9.1 at 20° from c, 8.7 along b and 6.1 at 17° from a). The plasmon is given for light polarised in the direction in which the crystal conducts best. With the transitions between bands, the lowest plasmon lies at 11.77 eV, where that polarisation's ε₁ rises through zero and ε₂, with the free electrons' part, is 0.99.", "For light polarised in the direction in which the crystal conducts best, the ε₂ of the transitions between bands is already over 1 at 0.3 eV, the lowest energy that is looked at, so no onset is given. A clear window, in which it stays under 1 just above the plasmon, is looked for only where the plasmon lies under 5 eV.", "At 633 nm, by axis, ε is −33 + 14i at 30° from c, −29 + 19i along b and −14 + 34i at 27° from a. Depending on the polarisation, the reflectance runs from 70 to 88%, a contrast of 18 points.", "The absorption of a small sphere of it in water has no strong, clear peak between 0.5 and 5 eV, but rises to 170 μm² per μm³ by 5 eV. The sphere's plasmon needs ε₁ near −3.5 and a small ε₂."]}, "run_times": {"this_property": ["r²SCAN single point with independent-particle optics (7 atoms, 576 k-points, 87 bands, k·p interpolation between the k-points): 2.2 min on 4 vCPUs (Intel Xeon)."]}}